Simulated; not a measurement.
{"material": "amorphous Al₀.₆B₀.₄O₀.₉₁N₀.₃₉ on Ge", "family": "amorphous insulators on silicon, germanium and other cubic channels", "design": {"channel": "Ge", "host": "Al", "guest": "B", "share": 0.4, "nitrogen": 0.3}, "what": "one periodic stack of amorphous Al₀.₆B₀.₄O₀.₉₁N₀.₃₉ and Ge(001), with two interfaces", "formula": "Al43B29Ge88N32O76", "method": "A stack is periodic, with two abrupt interfaces on Ge(001), and has no native oxide, interlayer, hydrogen or fixed charge. The insulator has just enough extra anions to take the electrons of the faces' cut bonds. The insulator was melted and quenched between the faces by the learned potential PET-MAD, with every mass set to 25 u, under restraints that keep the channel whole, its back bonds free of anions, the anions apart and the film unpolarised. Then r²SCAN relaxed it for up to about eight steps at one k-point, with the channel's inner planes held, and lined up the two sides by the potentials at their atoms. The insulator's edges are medians over 6 cells of the glass alone, which PET-MAD quenched and r²SCAN relaxed. They are from PBE0 with 1/ε∞ of exact exchange, in one snapshot of PET-MAD's zero-point and 300 K vibrations. The channel's edges are HSE06's at r²SCAN's lattice, with the valence edge raised as spin–orbit coupling raises r²SCAN's. The code is our DFT code, but for the channel's lattice and spin–orbit shift and the glass's ε∞, which are VASP's.", "check_against_measurements": {"summary": "This method failed its check, against internal photoemission from one group on 12 channels and photoemission from seven groups on silicon. Between channels, a change in the insulator's conduction edge over the channel's valence edge was 0.68 eV off (root mean square), where 0.5 was allowed and predicting no change gives 0.70. A change of insulator was 0.69 eV off for electrons, against 0.64, and 0.87 for holes, against 0.92. Without silica, both were about twice as far off as predicting no change. Against internal photoemission, the conduction edges of insulators other than silica lay 0.5 eV too low on silicon, on average, and 0.5 eV too high on germanium. Barriers for holes were 0.7 eV too high on average, and Al₂O₃'s and HfO₂'s on silicon 0.9 to 2.3 eV too high. Nine of the alloy channels weren't compared, SiGe among them. The channel's gap, which the barrier for electrons subtracts, is unchecked, as are the density, the permittivity and the bonds.", "properties": {}}, "caveats": ["The potential feels no long-range field, and it sets where the ions near the interface end up, and so the interface's dipole. Melting eight pairs again in r²SCAN moved their mean barriers by up to 0.7 eV, and the standard errors leave that out.", "A stack has a gap if r²SCAN gives it over 0.3 eV at its one k-point. The others are averaged in, and the mean is unsound if they are the majority.", "By our own rule, a cell is partly crystallised if its cations' strongest Bragg peak is over half a perfect crystal's. Glassy ones have 0.15 to 0.4 of it, and some lie between.", "The hybrid's gaps of these glasses can miss those of real films by about 2 eV either way. Silica's is 9.9 eV against a measured 8.9 (Afanas'ev and Stesmans, 2000)."], "against_photoemission": "This very pair wasn't compared. In the check's Al₂O₃ on Ge, the insulator's conduction edge over the channel's valence edge is 0.58 eV above one group's measured value, and the barrier for holes is 0.48 eV above what follows from that group's gap of the insulator. Nitrogen moves the valence edge, and this design may miss by another amount.", "this_stack": {"electron_barrier_ev": null, "hole_barrier_ev": null, "r2scan_gap_at_one_k_point_ev": 0.03}, "mean_of_all_stacks": {"electron_barrier_ev": null, "hole_barrier_ev": null, "percent_with_a_gap": 0.0}, "partly_crystallised": false, "strongest_bragg_peak_of_the_cations": 0.116, "mean_atom_of_the_channel_faces": {"bonds_to_insulator_anions": 1.688, "bonds_to_insulator_cations": 0.062, "bonds_along_the_face": 0.25, "share_with_under_four_bonds": 0.062}, "largest_force_left_ev_angstrom": 0.059, "quench_ps": 13.8, "structure_from_learned_potential": {"lattice_angstrom": [[11.361, 0.0, 0.0], [0.0, 11.361, 0.0], [0.0, 0.0, 32.786]], "sites_fractional": [["Ge", 0.0393, 0.0395, 0.4316], ["Ge", 0.2203, 0.1984, 0.4337], ["Ge", 0.0339, 0.5199, 0.4278], ["Ge", 0.242, 0.7498, 0.4316], ["Ge", 0.5445, 0.0098, 0.4409], ["Ge", 0.7382, 0.2299, 0.4341], ["Ge", 0.5199, 0.532, 0.4334], ["Ge", 0.7296, 0.7283, 0.4334], ["Ge", 0.1373, 0.3638, 0.3904], ["Ge", 0.3877, 0.1131, 0.3941], ["Ge", 0.1286, 0.8877, 0.3875], ["Ge", 0.3819, 0.6338, 0.3887], ["Ge", 0.6258, 0.3772, 0.3921], ["Ge", 0.884, 0.131, 0.3901], ["Ge", 0.6298, 0.8744, 0.3895], ["Ge", 0.8749, 0.6221, 0.3903], ["Ge", 0.0033, 0.2547, 0.3461], ["Ge", 0.2605, 0.0043, 0.3461], ["Ge", 0.9983, 0.7528, 0.3477], ["Ge", 0.2554, 0.4995, 0.3477], ["Ge", 0.4989, 0.2512, 0.3491], ["Ge", 0.7562, 0.0013, 0.3478], ["Ge", 0.5041, 0.7562, 0.3458], ["Ge", 0.7506, 0.4976, 0.3473], ["Ge", 0.125, 0.125, 0.3032], ["Ge", 0.375, 0.375, 0.3032], ["Ge", 0.125, 0.625, 0.3032], ["Ge", 0.375, 0.875, 0.3032], ["Ge", 0.625, 0.125, 0.3032], ["Ge", 0.875, 0.375, 0.3032], ["Ge", 0.625, 0.625, 0.3032], ["Ge", 0.875, 0.875, 0.3032], ["Ge", 0.0, 0.0, 0.2599], ["Ge", 0.25, 0.25, 0.2599], ["Ge", 0.0, 0.5, 0.2599], ["Ge", 0.25, 0.75, 0.2599], ["Ge", 0.5, 0.0, 0.2599], ["Ge", 0.75, 0.25, 0.2599], ["Ge", 0.5, 0.5, 0.2599], ["Ge", 0.75, 0.75, 0.2599], ["Ge", 0.125, 0.375, 0.2166], ["Ge", 0.375, 0.125, 0.2166], ["Ge", 0.125, 0.875, 0.2166], ["Ge", 0.375, 0.625, 0.2166], ["Ge", 0.625, 0.375, 0.2166], ["Ge", 0.875, 0.125, 0.2166], ["Ge", 0.625, 0.875, 0.2166], ["Ge", 0.875, 0.625, 0.2166], ["Ge", 0.0, 0.25, 0.1733], ["Ge", 0.25, 0.0, 0.1733], ["Ge", 0.0, 0.75, 0.1733], ["Ge", 0.25, 0.5, 0.1733], ["Ge", 0.5, 0.25, 0.1733], ["Ge", 0.75, 0.0, 0.1733], ["Ge", 0.5, 0.75, 0.1733], ["Ge", 0.75, 0.5, 0.1733], ["Ge", 0.125, 0.125, 0.1299], ["Ge", 0.375, 0.375, 0.1299], ["Ge", 0.125, 0.625, 0.1299], ["Ge", 0.375, 0.875, 0.1299], ["Ge", 0.625, 0.125, 0.1299], ["Ge", 0.875, 0.375, 0.1299], ["Ge", 0.625, 0.625, 0.1299], ["Ge", 0.875, 0.875, 0.1299], ["Ge", 0.9956, 0.0108, 0.0854], ["Ge", 0.2432, 0.2567, 0.0852], ["Ge", 0.0024, 0.503, 0.0903], ["Ge", 0.2483, 0.7496, 0.084], ["Ge", 0.5022, 0.0018, 0.0852], ["Ge", 0.7483, 0.244, 0.0834], ["Ge", 0.496, 0.5034, 0.0854], ["Ge", 0.7392, 0.7573, 0.0878], ["Ge", 0.1295, 0.4042, 0.0428], ["Ge", 0.3725, 0.1288, 0.045], ["Ge", 0.1234, 0.8877, 0.044], ["Ge", 0.3776, 0.6281, 0.0385], ["Ge", 0.613, 0.369, 0.043], ["Ge", 0.8772, 0.1292, 0.0344], ["Ge", 0.6187, 0.8723, 0.0385], ["Ge", 0.8811, 0.6361, 0.053], ["Ge", 0.9826, 0.3076, 0.9983], ["Ge", 0.2565, 0.0039, 0.9989], ["Ge", 0.9724, 0.7785, 0.0072], ["Ge", 0.2722, 0.495, 0.9888], ["Ge", 0.4636, 0.2675, 0.9969], ["Ge", 0.7987, 0.9403, 0.9995], ["Ge", 0.4651, 0.7779, 0.991], ["Ge", 0.7574, 0.5045, 0.0155], ["Al", 0.1961, 0.6881, 0.7077], ["Al", 0.1386, 0.9854, 0.7278], ["N", 0.246, 0.5787, 0.7442], ["O", 0.4803, 0.2513, 0.6958], ["O", 0.6284, 0.2884, 0.7967], ["O", 0.6663, 0.7989, 0.7603], ["O", 0.4558, 0.9646, 0.9054], ["Al", 0.9089, 0.2596, 0.5685], ["B", 0.9544, 0.6744, 0.6687], ["Al", 0.4167, 0.5597, 0.6457], ["Al", 0.308, 0.9261, 0.9233], ["N", 0.4109, 0.0103, 0.8321], ["O", 0.365, 0.1493, 0.8875], ["B", 0.4911, 0.1958, 0.6607], ["O", 0.5178, 0.4673, 0.6078], ["B", 0.3579, 0.1338, 0.5976], ["N", 0.458, 0.33, 0.8572], ["Al", 0.6237, 0.1901, 0.8375], ["Al", 0.547, 0.2627, 0.7451], ["N", 0.2232, 0.5764, 0.9435], ["B", 0.4931, 0.4546, 0.8651], ["O", 0.4725, 0.7161, 0.7461], ["B", 0.0408, 0.2491, 0.741], ["Al", 0.5656, 0.7868, 0.601], ["N", 0.9258, 0.7594, 0.6373], ["O", 0.0054, 0.1338, 0.5609], ["Al", 0.3779, 0.9245, 0.7261], ["O", 0.7777, 0.2868, 0.4826], ["O", 0.8663, 0.2785, 0.6218], ["N", 0.6955, 0.241, 0.9272], ["O", 0.0301, 0.5821, 0.9109], ["B", 0.2024, 0.897, 0.6655], ["O", 0.0064, 0.719, 0.8251], ["Al", 0.7533, 0.3913, 0.9319], ["Al", 0.775, 0.016, 0.8152], ["B", 0.8757, 0.8998, 0.4884], ["B", 0.0866, 0.9099, 0.5013], ["Al", 0.8374, 0.6509, 0.6069], ["Al", 0.0708, 0.743, 0.5614], ["B", 0.5867, 0.4694, 0.7005], ["O", 0.5933, 0.9111, 0.6293], ["O", 0.5226, 0.8349, 0.5517], ["O", 0.6054, 0.7634, 0.8625], ["Al", 0.8285, 0.1772, 0.7371], ["B", 0.5457, 0.8035, 0.7585], ["O", 0.2817, 0.0356, 0.7478], ["B", 0.101, 0.6177, 0.9437], ["Al", 0.4085, 0.5736, 0.7434], ["Al", 0.3034, 0.6271, 0.8937], ["N", 0.4854, 0.9122, 0.7686], ["N", 0.9891, 0.9546, 0.4753], ["O", 0.8634, 0.0111, 0.6163], ["B", 0.3702, 0.267, 0.8808], ["Al", 0.5024, 0.8004, 0.8986], ["O", 0.7183, 0.6341, 0.7187], ["O", 0.6617, 0.1613, 0.7304], ["N", 0.484, 0.9287, 0.4817], ["O", 0.4455, 0.6999, 0.6181], ["N", 0.0238, 0.9208, 0.7585], ["N", 0.5405, 0.7133, 0.9457], ["O", 0.1949, 0.9614, 0.8839], ["O", 0.1405, 0.6332, 0.4267], ["B", 0.7225, 0.6866, 0.758], ["N", 0.0361, 0.4689, 0.616], ["Al", 0.6399, 0.5324, 0.5835], ["Al", 0.29, 0.885, 0.8476], ["O", 0.665, 0.6099, 0.7896], ["Al", 0.9189, 0.5248, 0.5151], ["O", 0.8385, 0.9235, 0.5267], ["Al", 0.2947, 0.7444, 0.6168], ["O", 0.8116, 0.4511, 0.7921], ["O", 0.9086, 0.8379, 0.9099], ["N", 0.0774, 0.3118, 0.9553], ["O", 0.5356, 0.2323, 0.5143], ["O", 0.7919, 0.57, 0.4927], ["O", 0.2655, 0.6402, 0.6595], ["B", 0.1362, 0.7133, 0.8325], ["Al", 0.8876, 0.7701, 0.8642], ["O", 0.5657, 0.1261, 0.8843], ["N", 0.6044, 0.1155, 0.6553], ["B", 0.6744, 0.5781, 0.4977], ["O", 0.2455, 0.1044, 0.593], ["Al", 0.7757, 0.1422, 0.6247], ["Al", 0.0178, 0.3346, 0.9055], ["Al", 0.8802, 0.0297, 0.5619], ["O", 0.4996, 0.1822, 0.9523], ["B", 0.968, 0.0347, 0.7572], ["O", 0.4243, 0.5364, 0.8824], ["N", 0.9321, 0.0558, 0.9132], ["O", 0.093, 0.9564, 0.667], ["O", 0.4414, 0.4566, 0.4709], ["O", 0.3032, 0.4599, 0.622], ["Al", 0.2298, 0.2516, 0.9462], ["O", 0.6815, 0.6845, 0.5973], ["N", 0.4104, 0.2122, 0.6272], ["N", 0.3463, 0.8817, 0.9766], ["O", 0.8516, 0.6985, 0.7705], ["N", 0.9555, 0.6167, 0.5607], ["O", 0.7736, 0.1423, 0.8493], ["Al", 0.8933, 0.5856, 0.8056], ["O", 0.0811, 0.7936, 0.5107], ["O", 0.6037, 0.4868, 0.8484], ["B", 0.991, 0.5006, 0.5779], ["O", 0.1981, 0.8024, 0.8165], ["N", 0.8501, 0.0559, 0.7704], ["Al", 0.4037, 0.3596, 0.6045], ["O", 0.0464, 0.9097, 0.582], ["O", 0.2903, 0.2537, 0.4774], ["Al", 0.1726, 0.2978, 0.8467], ["O", 0.9503, 0.4033, 0.5503], ["N", 0.7724, 0.1604, 0.5601], ["O", 0.6702, 0.6202, 0.9937], ["O", 0.047, 0.6748, 0.6941], ["O", 0.6845, 0.4788, 0.6736], ["O", 0.813, 0.8254, 0.4639], ["O", 0.6198, 0.403, 0.7351], ["O", 0.6679, 0.5258, 0.93], ["N", 0.2394, 0.8529, 0.7054], ["Al", 0.322, 0.1147, 0.7915], ["O", 0.8458, 0.8804, 0.8284], ["B", 0.0947, 0.5419, 0.8769], ["B", 0.5078, 0.9799, 0.8038], ["O", 0.1349, 0.3219, 0.7406], ["O", 0.6146, 0.5402, 0.5307], ["O", 0.7833, 0.4914, 0.5977], ["O", 0.7984, 0.1412, 0.6818], ["O", 0.2382, 0.4002, 0.8102], ["N", 0.1933, 0.6715, 0.5843], ["B", 0.9109, 0.4043, 0.773], ["B", 0.626, 0.618, 0.954], ["Al", 0.1341, 0.038, 0.5648], ["Al", 0.4053, 0.3343, 0.4965], ["B", 0.5873, 0.1847, 0.9236], ["O", 0.4179, 0.2307, 0.7758], ["B", 0.4602, 0.2074, 0.5458], ["O", 0.2622, 0.8867, 0.6303], ["O", 0.0055, 0.4857, 0.783], ["N", 0.1745, 0.6185, 0.8571], ["N", 0.4769, 0.5206, 0.6946], ["Al", 0.6363, 0.4492, 0.7894], ["O", 0.0744, 0.2099, 0.8795], ["N", 0.2119, 0.0816, 0.9511], ["B", 0.4498, 0.0616, 0.8771], ["O", 0.267, 0.3196, 0.8954], ["O", 0.3903, 0.3121, 0.5515], ["O", 0.0516, 0.6854, 0.973], ["O", 0.4387, 0.1062, 0.5643], ["O", 0.0187, 0.4864, 0.4782], ["Al", 0.8247, 0.1774, 0.8987], ["N", 0.8686, 0.573, 0.6663], ["Al", 0.6913, 0.184, 0.5113], ["O", 0.2159, 0.1754, 0.8201], ["Al", 0.6599, 0.6349, 0.8437], ["Al", 0.3868, 0.3603, 0.8051], ["O", 0.4649, 0.4758, 0.7832], ["O", 0.0757, 0.4263, 0.8668], ["O", 0.6157, 0.0381, 0.8124], ["N", 0.6181, 0.6347, 0.4608], ["O", 0.4678, 0.9692, 0.6848], ["Al", 0.1621, 0.4575, 0.7653], ["N", 0.3356, 0.3475, 0.9769], ["N", 0.6605, 0.1064, 0.4592], ["N", 0.0391, 0.1229, 0.7348], ["B", 0.8735, 0.9486, 0.9224], ["B", 0.6802, 0.1357, 0.6904], ["Al", 0.9783, 0.9091, 0.6322], ["O", 0.7691, 0.9517, 0.9465], ["O", 0.8688, 0.3369, 0.8992], ["B", 0.551, 0.9874, 0.6568], ["Al", 0.8831, 0.4324, 0.6356], ["N", 0.9217, 0.3031, 0.7496], ["N", 0.3434, 0.7842, 0.8896], ["O", 0.8179, 0.6344, 0.8523], ["B", 0.506, 0.884, 0.5174], ["O", 0.844, 0.4133, 0.979], ["Al", 0.933, 0.8248, 0.7852], ["Al", 0.1754, 0.5497, 0.6204], ["O", 0.1688, 0.9866, 0.516], ["B", 0.7599, 0.5669, 0.6883], ["Al", 0.0948, 0.0693, 0.9047]]}, "structure_after_r2scan": {"lattice_angstrom": [[11.361, 0.0, 0.0], [0.0, 11.361, 0.0], [0.0, 0.0, 32.786]], "sites_fractional": [["Ge", 0.0345, 0.0412, 0.4352], ["Ge", 0.2171, 0.1951, 0.4356], ["Ge", 0.0301, 0.5151, 0.4291], ["Ge", 0.2319, 0.7383, 0.4224], ["Ge", 0.5408, 0.0038, 0.4423], ["Ge", 0.7341, 0.2266, 0.4356], ["Ge", 0.5176, 0.5239, 0.435], ["Ge", 0.7246, 0.722, 0.4355], ["Ge", 0.136, 0.3617, 0.3908], ["Ge", 0.3847, 0.1121, 0.3947], ["Ge", 0.1195, 0.8928, 0.388], ["Ge", 0.3856, 0.626, 0.3877], ["Ge", 0.6247, 0.3737, 0.3928], ["Ge", 0.8815, 0.1292, 0.3915], ["Ge", 0.6293, 0.8702, 0.39], ["Ge", 0.8719, 0.6207, 0.3911], ["Ge", 0.001, 0.2529, 0.3465], ["Ge", 0.2592, 0.0021, 0.3465], ["Ge", 0.9963, 0.75, 0.3484], ["Ge", 0.252, 0.4965, 0.3478], ["Ge", 0.4973, 0.249, 0.3495], ["Ge", 0.7547, 0.9998, 0.3487], ["Ge", 0.5031, 0.7558, 0.3456], ["Ge", 0.7494, 0.4957, 0.3475], ["Ge", 0.125, 0.125, 0.3032], ["Ge", 0.375, 0.375, 0.3032], ["Ge", 0.125, 0.625, 0.3032], ["Ge", 0.375, 0.875, 0.3032], ["Ge", 0.625, 0.125, 0.3032], ["Ge", 0.875, 0.375, 0.3032], ["Ge", 0.625, 0.625, 0.3032], ["Ge", 0.875, 0.875, 0.3032], ["Ge", 0.0, 0.0, 0.2599], ["Ge", 0.25, 0.25, 0.2599], ["Ge", 0.0, 0.5, 0.2599], ["Ge", 0.25, 0.75, 0.2599], ["Ge", 0.5, 0.0, 0.2599], ["Ge", 0.75, 0.25, 0.2599], ["Ge", 0.5, 0.5, 0.2599], ["Ge", 0.75, 0.75, 0.2599], ["Ge", 0.125, 0.375, 0.2166], ["Ge", 0.375, 0.125, 0.2166], ["Ge", 0.125, 0.875, 0.2166], ["Ge", 0.375, 0.625, 0.2166], ["Ge", 0.625, 0.375, 0.2166], ["Ge", 0.875, 0.125, 0.2166], ["Ge", 0.625, 0.875, 0.2166], ["Ge", 0.875, 0.625, 0.2166], ["Ge", 0.0, 0.25, 0.1733], ["Ge", 0.25, 0.0, 0.1733], ["Ge", 0.0, 0.75, 0.1733], ["Ge", 0.25, 0.5, 0.1733], ["Ge", 0.5, 0.25, 0.1733], ["Ge", 0.75, 0.0, 0.1733], ["Ge", 0.5, 0.75, 0.1733], ["Ge", 0.75, 0.5, 0.1733], ["Ge", 0.125, 0.125, 0.1299], ["Ge", 0.375, 0.375, 0.1299], ["Ge", 0.125, 0.625, 0.1299], ["Ge", 0.375, 0.875, 0.1299], ["Ge", 0.625, 0.125, 0.1299], ["Ge", 0.875, 0.375, 0.1299], ["Ge", 0.625, 0.625, 0.1299], ["Ge", 0.875, 0.875, 0.1299], ["Ge", 0.9956, 0.0096, 0.0855], ["Ge", 0.2428, 0.2561, 0.0857], ["Ge", 0.0017, 0.5036, 0.0908], ["Ge", 0.2473, 0.7499, 0.0844], ["Ge", 0.5021, 0.0003, 0.0854], ["Ge", 0.7474, 0.2427, 0.0836], ["Ge", 0.4955, 0.5025, 0.0858], ["Ge", 0.739, 0.7561, 0.0879], ["Ge", 0.1261, 0.4011, 0.0432], ["Ge", 0.3682, 0.1233, 0.0453], ["Ge", 0.1212, 0.8839, 0.0437], ["Ge", 0.373, 0.6247, 0.0393], ["Ge", 0.6097, 0.3655, 0.0432], ["Ge", 0.8744, 0.126, 0.0344], ["Ge", 0.6163, 0.8695, 0.0382], ["Ge", 0.8797, 0.6334, 0.0524], ["Ge", 0.9774, 0.3067, 0.9991], ["Ge", 0.2512, 0.0016, 0.9982], ["Ge", 0.9696, 0.7745, 0.0066], ["Ge", 0.2672, 0.4906, 0.9899], ["Ge", 0.4581, 0.262, 0.998], ["Ge", 0.7952, 0.9369, 0.0001], ["Ge", 0.463, 0.7711, 0.9922], ["Ge", 0.7544, 0.5003, 0.0164], ["Al", 0.1882, 0.6769, 0.7075], ["Al", 0.1304, 0.9714, 0.7276], ["N", 0.2394, 0.5663, 0.7447], ["O", 0.4745, 0.2419, 0.6954], ["O", 0.6214, 0.2739, 0.7966], ["O", 0.6571, 0.7858, 0.7609], ["O", 0.4509, 0.9452, 0.9068], ["Al", 0.9018, 0.2478, 0.5697], ["B", 0.9463, 0.6596, 0.6704], ["Al", 0.4107, 0.5474, 0.6457], ["Al", 0.3071, 0.8912, 0.9237], ["N", 0.402, 0.9964, 0.8337], ["O", 0.3583, 0.1334, 0.8904], ["B", 0.484, 0.1838, 0.6605], ["O", 0.5128, 0.4547, 0.6089], ["B", 0.3502, 0.1205, 0.5978], ["N", 0.4556, 0.3089, 0.8572], ["Al", 0.6098, 0.1814, 0.8396], ["Al", 0.5378, 0.2489, 0.7453], ["N", 0.2185, 0.5665, 0.943], ["B", 0.4886, 0.4359, 0.8647], ["O", 0.4623, 0.7048, 0.7464], ["B", 0.0332, 0.2386, 0.7408], ["Al", 0.5585, 0.7741, 0.6003], ["N", 0.9174, 0.7435, 0.6385], ["O", 0.9973, 0.1212, 0.562], ["Al", 0.3697, 0.9114, 0.7269], ["O", 0.7701, 0.2829, 0.4847], ["O", 0.8597, 0.2669, 0.6231], ["N", 0.6878, 0.2253, 0.93], ["O", 0.0235, 0.5782, 0.9118], ["B", 0.1931, 0.883, 0.666], ["O", 0.9965, 0.7102, 0.825], ["Al", 0.7436, 0.3756, 0.9343], ["Al", 0.7649, 0.0084, 0.8165], ["B", 0.8701, 0.8956, 0.4888], ["B", 0.0811, 0.9012, 0.5029], ["Al", 0.8315, 0.6379, 0.6068], ["Al", 0.0635, 0.7309, 0.5613], ["B", 0.5792, 0.4558, 0.7008], ["O", 0.582, 0.8973, 0.6293], ["O", 0.5152, 0.8217, 0.5508], ["O", 0.6036, 0.7471, 0.8629], ["Al", 0.8104, 0.1701, 0.7389], ["B", 0.5372, 0.7913, 0.7594], ["O", 0.2718, 0.0191, 0.7497], ["B", 0.0975, 0.6107, 0.9441], ["Al", 0.403, 0.5608, 0.7447], ["Al", 0.2978, 0.609, 0.8922], ["N", 0.4756, 0.8982, 0.7703], ["N", 0.9846, 0.9524, 0.4777], ["O", 0.854, 0.9983, 0.6174], ["B", 0.3654, 0.2496, 0.882], ["Al", 0.4999, 0.7833, 0.8984], ["O", 0.7068, 0.6226, 0.7186], ["O", 0.6485, 0.1433, 0.7313], ["N", 0.4762, 0.9152, 0.4805], ["O", 0.4389, 0.687, 0.618], ["N", 0.0114, 0.9108, 0.7589], ["N", 0.5324, 0.6995, 0.9467], ["O", 0.1928, 0.9457, 0.8895], ["O", 0.1401, 0.6257, 0.4369], ["B", 0.7132, 0.6731, 0.758], ["N", 0.0302, 0.4582, 0.6165], ["Al", 0.6349, 0.5197, 0.5845], ["Al", 0.2828, 0.8736, 0.8487], ["O", 0.656, 0.5954, 0.7895], ["Al", 0.911, 0.512, 0.5157], ["O", 0.8299, 0.9139, 0.5271], ["Al", 0.2888, 0.7329, 0.6168], ["O", 0.8048, 0.4381, 0.7916], ["O", 0.8998, 0.8267, 0.9098], ["N", 0.0715, 0.3197, 0.9561], ["O", 0.528, 0.2209, 0.5142], ["O", 0.7877, 0.5689, 0.4936], ["O", 0.2578, 0.6289, 0.6598], ["B", 0.1258, 0.7052, 0.8332], ["Al", 0.8758, 0.759, 0.8644], ["O", 0.5585, 0.1098, 0.8868], ["N", 0.597, 0.1011, 0.6555], ["B", 0.67, 0.5704, 0.4991], ["O", 0.2376, 0.0912, 0.5942], ["Al", 0.7679, 0.1313, 0.6259], ["Al", 0.0078, 0.3246, 0.9064], ["Al", 0.8707, 0.0187, 0.563], ["O", 0.491, 0.1707, 0.9545], ["B", 0.9604, 0.0272, 0.7584], ["O", 0.4169, 0.516, 0.8812], ["N", 0.9271, 0.0449, 0.9145], ["O", 0.0826, 0.9412, 0.668], ["O", 0.4342, 0.4476, 0.4707], ["O", 0.298, 0.4479, 0.6226], ["Al", 0.221, 0.2525, 0.9482], ["O", 0.6754, 0.6727, 0.5969], ["N", 0.4034, 0.1991, 0.6273], ["N", 0.3373, 0.8707, 0.978], ["O", 0.842, 0.6855, 0.7705], ["N", 0.9499, 0.6042, 0.561], ["O", 0.7617, 0.1324, 0.851], ["Al", 0.8867, 0.5733, 0.8054], ["O", 0.0715, 0.7847, 0.511], ["O", 0.5992, 0.4696, 0.8484], ["B", 0.9845, 0.4885, 0.5784], ["O", 0.1874, 0.7961, 0.8176], ["N", 0.8431, 0.0498, 0.7717], ["Al", 0.3986, 0.3469, 0.6054], ["O", 0.0374, 0.8954, 0.5829], ["O", 0.2845, 0.2465, 0.4799], ["Al", 0.1671, 0.2891, 0.8491], ["O", 0.9424, 0.3915, 0.5511], ["N", 0.7643, 0.1503, 0.5618], ["O", 0.6737, 0.6174, 0.9929], ["O", 0.0392, 0.6643, 0.696], ["O", 0.6737, 0.4684, 0.6736], ["O", 0.8118, 0.8261, 0.4615], ["O", 0.6128, 0.389, 0.735], ["O", 0.6551, 0.5076, 0.9326], ["N", 0.2313, 0.8405, 0.706], ["Al", 0.313, 0.1005, 0.7925], ["O", 0.8342, 0.8702, 0.8284], ["B", 0.0851, 0.5342, 0.8778], ["B", 0.4985, 0.9676, 0.8054], ["O", 0.1268, 0.3128, 0.7399], ["O", 0.6121, 0.5245, 0.5313], ["O", 0.7782, 0.4806, 0.5994], ["O", 0.789, 0.132, 0.6834], ["O", 0.2308, 0.3898, 0.8111], ["N", 0.1869, 0.6594, 0.5845], ["B", 0.9036, 0.3923, 0.7724], ["B", 0.6196, 0.6059, 0.9551], ["Al", 0.1257, 0.0251, 0.5665], ["Al", 0.4023, 0.3266, 0.4979], ["B", 0.5795, 0.1698, 0.926], ["O", 0.4088, 0.2155, 0.7756], ["B", 0.4519, 0.1953, 0.5458], ["O", 0.2527, 0.8736, 0.6307], ["O", 0.9983, 0.473, 0.7829], ["N", 0.1642, 0.6088, 0.8567], ["N", 0.468, 0.5082, 0.6957], ["Al", 0.6302, 0.434, 0.7893], ["O", 0.0715, 0.2005, 0.8823], ["N", 0.1921, 0.0894, 0.956], ["B", 0.443, 0.0458, 0.8799], ["O", 0.2656, 0.3091, 0.8961], ["O", 0.3854, 0.3014, 0.5525], ["O", 0.0566, 0.6795, 0.9748], ["O", 0.4292, 0.0939, 0.5639], ["O", 0.005, 0.4672, 0.4775], ["Al", 0.8157, 0.1636, 0.9005], ["N", 0.8634, 0.5558, 0.6694], ["Al", 0.6859, 0.1775, 0.5129], ["O", 0.2135, 0.1681, 0.8221], ["Al", 0.6542, 0.6181, 0.8436], ["Al", 0.3781, 0.3437, 0.8053], ["O", 0.4568, 0.46, 0.7836], ["O", 0.0677, 0.4173, 0.8684], ["O", 0.6051, 0.0272, 0.8134], ["N", 0.6117, 0.6294, 0.463], ["O", 0.4605, 0.9561, 0.686], ["Al", 0.1539, 0.4444, 0.7664], ["N", 0.3313, 0.344, 0.9784], ["N", 0.6575, 0.1006, 0.4601], ["N", 0.0382, 0.1112, 0.7368], ["B", 0.8676, 0.938, 0.9229], ["B", 0.6705, 0.1206, 0.6911], ["Al", 0.9678, 0.8941, 0.6327], ["O", 0.7631, 0.9416, 0.9472], ["O", 0.859, 0.3236, 0.901], ["B", 0.5421, 0.9738, 0.6571], ["Al", 0.8796, 0.4195, 0.6372], ["N", 0.913, 0.2907, 0.7485], ["N", 0.3411, 0.7646, 0.888], ["O", 0.8115, 0.62, 0.8522], ["B", 0.4991, 0.8713, 0.5165], ["O", 0.8383, 0.4033, 0.9804], ["Al", 0.9209, 0.8125, 0.7861], ["Al", 0.1698, 0.5363, 0.6205], ["O", 0.1652, 0.9742, 0.5181], ["B", 0.7515, 0.5534, 0.689], ["Al", 0.0915, 0.06, 0.9085]]}, "definitions": "The barrier for holes is the channel's valence edge less the insulator's, and that for electrons is the insulator's conduction edge less the channel's. By our own rule, the glass's valence edge passes over one filled level for every 20 anions, which in oxides usually puts it 0.2 to 0.7 eV under the highest, and with nitrogen can put it further. Its conduction edge passes over up to as many empty levels that are spread over fewer than ten atoms.", "notes_on_the_results": {"why_null": "Most of this design's stacks have no gap, so charge can cross their interfaces and pin the line-up. The mean barriers are left null, as are those of each stack with no gap."}, "run_times": ["r²SCAN and HSE06 on the channel's crystal in our DFT code (8 atoms): 44 s on 16 vCPUs (Intel Xeon).", "melt, quench and vibrations of the glass with PET-MAD, 6 runs (138 atoms): 2,844 to 3,070 s each on 4 vCPUs (AMD EPYC).", "r²SCAN relaxation of the glass in our DFT code, 6 runs (138 atoms): 166 to 634 s each on 16 vCPUs (AMD EPYC, Intel Xeon).", "levels of the glass in our DFT code, once with HSE06 and twice with dielectric-dependent PBE0, 6 runs (138 atoms): 172 to 246 s each on 16 vCPUs (AMD EPYC, Intel Xeon).", "melt and quench of the insulator on the channel with PET-MAD, 10 runs (268 atoms): 653 to 1,098 s each on 16 vCPUs (Intel Xeon).", "r²SCAN relaxation of the stack in our DFT code, 10 runs (268 atoms): 313 to 1,030 s each on 16 vCPUs (AMD EPYC, Intel Xeon)."]}